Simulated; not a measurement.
{"material": "amorphous Lu₂O₃ on GaN", "family": "amorphous insulators on GaN and silicon carbide", "design": {"channel": "GaN", "host": "Lu", "guest": null, "share": 0.3, "nitrogen": 0}, "what": "one cell of amorphous Lu₂O₃", "formula": "Lu40O60", "method": "Quenched from the melt with the learned potential PET-MAD, which also gave the vibrations, and relaxed with its cell in r²SCAN (our DFT code). The gap with vibrations is from one snapshot, so its difference from the gap at rest is noisy. A gap is at Γ. It passes over one filled level for every 20 anions, and up to as many empty ones that are spread over fewer than ten atoms. The optical permittivity is from r²SCAN in VASP.", "check_against_measurements": {"summary": "Barriers for holes were compared with 18 photoemission values from three groups, mostly of simple oxides on GaN. A change of insulator within one group's values was 0.63 eV off, against 1.03 eV for predicting no change, but among the metal oxides alone it was hardly better than predicting no change. Barriers for electrons failed the same check (1.6 eV off, no better than no change), and oxynitrides, the interface's own dipole and the other properties are unchecked.", "properties": {"barrier for holes": {"bar": "missed, with an error in a change of 0.63 eV, where 0.5 was allowed and predicting no change gives 1.03", "least_change_taken_as_resolved": "0.65 eV"}}, "failed": {"barrier for electrons": "an error in a change of 1.63 eV, against a bar of 0.50 and 1.60 for predicting no change"}}, "known_limit": "Against 12 measured cases on GaN and SiC, ten of this method's conduction edges were within about 0.8 eV, as often high as low. MgO's was about 3 eV too low, and that of an oxide of Al and Ti 1.5 eV too high. So a change in the barrier for electrons between insulators was no better than predicting none.", "caveats": ["By our own rule, a cell is partly crystallised if its cations' strongest Bragg peak is over half a perfect crystal's. Glassy ones have 0.15 to 0.4 of it, and some lie between.", "The hybrid's gaps of these glasses can miss those of real films by about 2 eV either way. Silica's is 9.9 eV against a measured 8.9 (Afanas'ev and Stesmans, 2000), and MgO's barriers on GaN are 2.3 eV for holes and 0.1 for electrons, against a measured 1.2 and 2.8 (Supardan and colleagues, 2019)."], "quench_ps": 13.8, "partly_crystallised": false, "density_g_cm3": 9.533, "optical_permittivity_zz": 3.781, "gap_ev": {"r2scan": 3.91, "hse06": 5.065, "dielectric_dependent_pbe0": 5.932, "dielectric_dependent_pbe0_with_vibrations": 5.728}, "cations": {"Lu": {"anions_around": 6.3, "median_bond_angstrom": 2.236}}, "largest_force_left_ev_angstrom": 0.019, "structure_from_learned_potential": {"lattice_angstrom": [[11.294, 0.0, 0.0], [0.0, 11.294, 0.0], [0.0, 0.0, 11.294]], "sites_fractional": [["Lu", 0.786, 0.4228, 0.4246], ["O", 0.7693, 0.5814, 0.9699], ["O", 0.0924, 0.2827, 0.8338], ["Lu", 0.7929, 0.8916, 0.5869], ["Lu", 0.755, 0.1671, 0.7966], ["Lu", 0.6378, 0.7701, 0.369], ["Lu", 0.4605, 0.1956, 0.8837], ["Lu", 0.2507, 0.6032, 0.5816], ["O", 0.9281, 0.4714, 0.5424], ["O", 0.272, 0.5748, 0.7806], ["O", 0.3343, 0.1081, 0.0094], ["Lu", 0.0889, 0.7332, 0.2273], ["O", 0.0891, 0.7042, 0.5943], ["Lu", 0.6664, 0.7214, 0.0523], ["O", 0.7009, 0.8444, 0.1989], ["Lu", 0.6445, 0.2919, 0.188], ["Lu", 0.309, 0.9509, 0.9139], ["O", 0.5198, 0.8579, 0.0286], ["Lu", 0.9171, 0.4556, 0.0103], ["Lu", 0.8552, 0.9405, 0.2832], ["O", 0.9889, 0.5427, 0.8442], ["O", 0.9778, 0.9799, 0.6049], ["Lu", 0.6556, 0.4299, 0.8927], ["O", 0.1326, 0.8549, 0.3787], ["Lu", 0.521, 0.3514, 0.6178], ["Lu", 0.1814, 0.2316, 0.0135], ["O", 0.8163, 0.6961, 0.655], ["O", 0.5567, 0.3298, 0.0181], ["Lu", 0.6115, 0.1083, 0.4099], ["Lu", 0.1378, 0.0038, 0.2384], ["Lu", 0.3853, 0.7343, 0.1146], ["O", 0.8998, 0.0704, 0.8666], ["Lu", 0.1038, 0.3792, 0.468], ["O", 0.7099, 0.265, 0.3649], ["Lu", 0.2948, 0.1677, 0.547], ["Lu", 0.4122, 0.5406, 0.3565], ["O", 0.463, 0.721, 0.2951], ["Lu", 0.24, 0.3823, 0.7737], ["O", 0.6243, 0.794, 0.5527], ["O", 0.3358, 0.7674, 0.531], ["Lu", 0.8627, 0.6937, 0.8356], ["O", 0.6874, 0.0053, 0.6998], ["O", 0.5597, 0.527, 0.7666], ["O", 0.6887, 0.5909, 0.4087], ["O", 0.5082, 0.6018, 0.018], ["Lu", 0.1358, 0.6545, 0.9056], ["Lu", 0.9911, 0.9575, 0.976], ["O", 0.6905, 0.4223, 0.5829], ["O", 0.0125, 0.7899, 0.8876], ["O", 0.4346, 0.0114, 0.7921], ["O", 0.5086, 0.7818, 0.7571], ["O", 0.2698, 0.3221, 0.1629], ["Lu", 0.6033, 0.9237, 0.8469], ["O", 0.0456, 0.3484, 0.1015], ["O", 0.2277, 0.5322, 0.4026], ["Lu", 0.3418, 0.8767, 0.3679], ["Lu", 0.6346, 0.6074, 0.6035], ["O", 0.8422, 0.8007, 0.4153], ["O", 0.8831, 0.2207, 0.6635], ["O", 0.0803, 0.5983, 0.0791], ["O", 0.8268, 0.3549, 0.8668], ["O", 0.2888, 0.0634, 0.3303], ["O", 0.8074, 0.3647, 0.1389], ["O", 0.1415, 0.0084, 0.8628], ["O", 0.5986, 0.2789, 0.7785], ["O", 0.2917, 0.9836, 0.5724], ["Lu", 0.4625, 0.8938, 0.6104], ["O", 0.3071, 0.5691, 0.1735], ["Lu", 0.6198, 0.0089, 0.115], ["Lu", 0.1458, 0.4718, 0.2116], ["O", 0.9897, 0.8741, 0.1603], ["Lu", 0.3729, 0.2271, 0.2878], ["O", 0.2975, 0.7563, 0.9435], ["Lu", 0.9303, 0.1453, 0.4888], ["O", 0.4797, 0.2095, 0.4911], ["O", 0.3272, 0.3488, 0.9341], ["O", 0.7775, 0.0267, 0.4489], ["Lu", 0.9295, 0.2208, 0.1972], ["O", 0.0126, 0.5874, 0.3213], ["O", 0.4479, 0.5219, 0.544], ["Lu", 0.4094, 0.4335, 0.0806], ["O", 0.7817, 0.0898, 0.1737], ["O", 0.3603, 0.2631, 0.7022], ["O", 0.2538, 0.8461, 0.1858], ["O", 0.7481, 0.8215, 0.9221], ["Lu", 0.1348, 0.8803, 0.5615], ["O", 0.5391, 0.1322, 0.2311], ["O", 0.2657, 0.3021, 0.4163], ["Lu", 0.4338, 0.6444, 0.8437], ["O", 0.5136, 0.9404, 0.418], ["O", 0.4909, 0.3952, 0.2541], ["Lu", 0.037, 0.1165, 0.7435], ["O", 0.0651, 0.1029, 0.0941], ["O", 0.988, 0.0719, 0.3239], ["O", 0.1374, 0.4466, 0.6349], ["Lu", 0.9413, 0.6525, 0.491], ["O", 0.1042, 0.1997, 0.569], ["O", 0.9569, 0.3045, 0.369], ["Lu", 0.9529, 0.397, 0.7179], ["O", 0.6229, 0.0887, 0.9448]]}, "structure_after_r2scan": {"lattice_angstrom": [[11.295, -0.158, -0.038], [-0.158, 10.739, -0.057], [-0.038, -0.057, 11.432]], "sites_fractional": [["Lu", 0.8085, 0.4702, 0.4058], ["O", 0.7628, 0.5688, 0.9902], ["O", 0.0617, 0.2921, 0.8558], ["Lu", 0.8046, 0.8946, 0.591], ["Lu", 0.7412, 0.1631, 0.7842], ["Lu", 0.6071, 0.7483, 0.3758], ["Lu", 0.4645, 0.1613, 0.8963], ["Lu", 0.3032, 0.625, 0.6222], ["O", 0.9517, 0.5386, 0.5151], ["O", 0.3026, 0.5367, 0.8138], ["O", 0.3559, 0.0718, 0.0368], ["Lu", 0.1027, 0.7019, 0.1215], ["O", 0.1846, 0.7561, 0.7213], ["Lu", 0.668, 0.6849, 0.1031], ["O", 0.6863, 0.8421, 0.2323], ["Lu", 0.628, 0.3656, 0.2005], ["Lu", 0.2715, 0.9328, 0.9204], ["O", 0.5289, 0.8177, 0.0252], ["Lu", 0.931, 0.4046, 0.9739], ["Lu", 0.8554, 0.9198, 0.3017], ["O", 0.9479, 0.5494, 0.8257], ["O", 0.9879, 0.9901, 0.6065], ["Lu", 0.6456, 0.415, 0.9179], ["O", 0.142, 0.8747, 0.4292], ["Lu", 0.5295, 0.3744, 0.6193], ["Lu", 0.1606, 0.1997, 0.9945], ["O", 0.7647, 0.7647, 0.7414], ["O", 0.5252, 0.3089, 0.0311], ["Lu", 0.6208, 0.1192, 0.401], ["Lu", 0.1319, 0.986, 0.2432], ["Lu", 0.3819, 0.7254, 0.1347], ["O", 0.8879, 0.0564, 0.8623], ["Lu", 0.1069, 0.4206, 0.4972], ["O", 0.7322, 0.2928, 0.3402], ["Lu", 0.3068, 0.2056, 0.4867], ["Lu", 0.3661, 0.5159, 0.3586], ["O", 0.4357, 0.7115, 0.3132], ["Lu", 0.2253, 0.3532, 0.7524], ["O", 0.6391, 0.797, 0.5455], ["O", 0.3489, 0.7998, 0.5559], ["Lu", 0.855, 0.7001, 0.8867], ["O", 0.6663, 0.0014, 0.6902], ["O", 0.5602, 0.5231, 0.7904], ["O", 0.6824, 0.5651, 0.2778], ["O", 0.5068, 0.573, 0.0449], ["Lu", 0.1293, 0.6238, 0.8487], ["Lu", 0.9347, 0.9511, 0.0154], ["O", 0.7233, 0.4707, 0.5812], ["O", 0.019, 0.7748, 0.9531], ["O", 0.4295, 0.9788, 0.8145], ["O", 0.5088, 0.763, 0.7461], ["O", 0.249, 0.2916, 0.1328], ["Lu", 0.6262, 0.8911, 0.8495], ["O", 0.0173, 0.2827, 0.1035], ["O", 0.2103, 0.5927, 0.463], ["Lu", 0.3359, 0.8797, 0.3875], ["Lu", 0.6299, 0.6403, 0.6514], ["O", 0.8648, 0.7828, 0.4369], ["O", 0.8764, 0.2321, 0.6453], ["O", 0.0855, 0.5235, 0.0284], ["O", 0.8006, 0.3515, 0.8376], ["O", 0.2926, 0.0781, 0.3221], ["O", 0.7805, 0.3418, 0.0918], ["O", 0.1713, 0.0366, 0.8002], ["O", 0.5752, 0.2666, 0.7743], ["O", 0.3251, 0.0354, 0.5709], ["Lu", 0.4824, 0.9289, 0.6215], ["O", 0.2795, 0.5564, 0.1795], ["Lu", 0.6417, 0.9922, 0.1052], ["Lu", 0.1212, 0.4179, 0.2126], ["O", 0.9893, 0.8463, 0.1933], ["Lu", 0.3891, 0.1775, 0.1954], ["O", 0.2762, 0.7335, 0.9713], ["Lu", 0.9553, 0.1513, 0.4865], ["O", 0.5038, 0.2313, 0.4914], ["O", 0.3148, 0.2909, 0.9051], ["O", 0.7876, 0.0383, 0.4496], ["Lu", 0.8788, 0.2258, 0.2157], ["O", 0.0355, 0.5918, 0.2666], ["O", 0.4815, 0.5592, 0.5306], ["Lu", 0.3693, 0.4214, 0.0556], ["O", 0.8201, 0.0458, 0.1445], ["O", 0.3398, 0.3651, 0.6091], ["O", 0.2455, 0.8299, 0.2068], ["O", 0.7606, 0.8371, 0.9926], ["Lu", 0.1773, 0.9208, 0.6206], ["O", 0.5741, 0.1342, 0.2192], ["O", 0.2325, 0.3614, 0.3684], ["Lu", 0.4415, 0.6517, 0.8792], ["O", 0.5176, 0.9474, 0.4179], ["O", 0.4463, 0.3793, 0.2429], ["Lu", 0.017, 0.128, 0.7485], ["O", 0.1149, 0.0174, 0.0532], ["O", 0.9861, 0.0812, 0.314], ["O", 0.1146, 0.4873, 0.6792], ["Lu", 0.038, 0.6986, 0.4203], ["O", 0.1226, 0.2296, 0.5778], ["O", 0.9684, 0.3373, 0.368], ["Lu", 0.8959, 0.4346, 0.6827], ["O", 0.6366, 0.073, 0.9343]]}, "run_times": ["r²SCAN and HSE06 on the channel's crystal in our DFT code (4 atoms): 11 s on 16 vCPUs (Intel Xeon).", "melt, quench and vibrations of the glass with PET-MAD, 6 runs (100 atoms): 776 to 1,995 s each on 4 vCPUs (AMD EPYC, Intel Xeon).", "r²SCAN relaxation of the glass in our DFT code, 6 runs (100 atoms): 135 to 831 s each on 16 vCPUs (AMD EPYC).", "levels of the glass in our DFT code, once with HSE06 and twice with dielectric-dependent PBE0, 6 runs (100 atoms): 531 to 915 s each on 16 vCPUs (AMD EPYC, Intel Xeon).", "melt and quench of the insulator on the channel with PET-MAD, 10 runs (282 atoms): 927 to 1,490 s each on 16 vCPUs (AMD EPYC, Intel Xeon).", "r²SCAN relaxation of the stack in our DFT code, 10 runs (372 atoms): 522 to 784 s each on 16 vCPUs (AMD EPYC, Intel Xeon)."]}